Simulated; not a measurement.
{"step": "CHCHO* → C2H2* + O*", "face": "Ir(111)", "about": "Part of a network of reactions for the thermal atomic layer deposition of Ir on itself. The slab was cut from the crystal at rev-vdW-DF2's lattice (a = 3.859 Å), and is 11.1 Å thick, with its lowest 67% of atoms held. In rev-vdW-DF2's tests of this slab with Cl, CO and an adatom, a finer k-mesh than the energies' moved an energy of adsorption by up to 0.02 eV (1.0%), a wider cell (where the site was the same) by 0.05 eV (2.3%), and more held layers by 0.06 eV (2.9%), where the percentages are of those energies' mean size.", "method": "Plane-wave PAW DFT in our DFT code. rev-vdW-DF2 made the structures and vibrations, from starts that learned potentials proposed, and r²SCAN+rVV10, optB88-vdW and RPBE are single points on those structures. optB88-vdW is close kin to rev-vdW-DF2, so their agreement shows little, and RPBE has no dispersion, so it binds large fragments too weakly. A star marks what is adsorbed. Each fragment is alone in its cell on a clean face, where a film that grows is crowded and rough. Energies are electronic, with no zero-point energy unless they say so. The slab is Ir96, with its lowest 64 atoms held, in a cell of 1.03 nm² by 27.5 Å, with a dipole correction. Its k-mesh is 2×2 shifted for structures and 3×3 shifted for energies, which are extrapolated from a Gaussian smearing of 0.2 eV. Each energy had a search for lower electronic states. rev-vdW-DF2's also tested for a magnet, and the other methods have spin only where it found one. Wavenumbers are with the slab held still, so by the reduced mass the stretch of a bond to one of its atoms is too low, by up to about half where that atom is much the lighter. Reactants and products are each at their lowest found, and apart, from runs that aren't among those timed here. Atoms count as bonded within 1.22 times the sum of their covalent radii plus 0.1 Å, and hollows of different stacking aren't told apart.", "search": "The learned potential PET-MAD began 18 scans and 40 guesses with the bonds half made, and refined the lowest, which it also tried at 24 other places. DFT tried 3 of the lowest paths, and a lower one may exist. Moves between sites and conformers are taken to be faster than the step. One calculator jumped between all these structures, which is the likely cause of any warning on its trajectory's energy.", "known_errors": ["Against 15 barriers of small molecules on Ru, Rh, Ir and NiAl, derived from measurements (three are those of functionals that match molecular beams, one of them RPBE), the mean absolute error was 0.41 eV (46% of the mean size) in rev-vdW-DF2, 0.50 (55%) in r²SCAN+rVV10, 0.35 (39%) in optB88-vdW and 0.16 (18%) in RPBE. On average rev-vdW-DF2 put the 7 from the gas 0.56 eV (77%) too low, the 5 splittings on the surface 0.29 eV (31%) too low and the 3 recombinations 0.28 eV (22%) too high. In rev-vdW-DF2, 29 differences between them of over 0.2 eV (0.87 on average) were 58% off, and 86% had the right sign. So rev-vdW-DF2 missed our pass mark (0.2 eV and 25%, with differences under 50% off and 85% right in sign). RPBE met it. Trends between faces are barely tested. No measured case had a halogen, a precursor or a large ligand, or was on Mo or a silicide.", "A random 162 steps were searched again on PET-MAD alone, about three times as hard and from another seed. In rev-vdW-DF2 its top was over 0.1 eV lower (about 14% of a typical barrier) in 24, and that much higher in 11. Only 10 of the lower ones were converged saddles that lead to the products, and those were at most 0.5 eV lower.", "As a test of the program alone, VASP made r²SCAN+rVV10 single points on the same structures for 1099 steps of smaller fragments without spin. Its barriers differed from our DFT code's by a mean 0.004 eV (0.6% of their mean size), and by at most 0.03."], "outcome": "The top is a saddle that was converged on DFT's forces, with a negative curvature along its mode. DFT relaxations from its two sides gave the structures before and after it. Those could stop at 0.05 eV/Å, so either may be a shelf and no true minimum.", "top_above_the_reactants_eV": {"rev-vdW-DF2": 1.37, "r²SCAN+rVV10": 1.46, "optB88-vdW": 1.39, "RPBE": 1.51, "range": "0.14 eV, 10% of their mean size (0.09 eV without RPBE)"}, "reaction_energy_eV": {"rev-vdW-DF2": -0.07, "r²SCAN+rVV10": -0.15, "optB88-vdW": -0.01, "RPBE": 0.06, "range": "0.21 eV, of values near zero (0.14 eV without RPBE)", "signs": "differ, but only by RPBE's"}, "rates": {"about": "By transition-state theory, at kT/h over the highest in free energy of the top and the two sides, with no tunnelling, diffusion or count of equivalent paths. Where two fragments meet, a constant is per site, and is to be multiplied by both coverages. The adsorbate's atoms vibrate harmonically on a rigid slab, with imaginary modes and those under 50 cm⁻¹ raised to that, which understates the entropy of what is loosely bound.", "°C": [200, 300, 400], "forward": {"rev-vdW-DF2_zero_point_change_to_the_top_eV": -0.09, "rev-vdW-DF2_prefactor_over_the_top_at_300_°C_per_s": "3.9e+12", "log10_rate_constant_per_s": {"rev-vdW-DF2": [-1.1, 1.4, 3.1], "r²SCAN+rVV10": [-2.1, 0.5, 2.4], "optB88-vdW": [-1.4, 1.1, 2.9], "RPBE": [-2.6, 0.1, 2.0], "range": [1.5, 1.3, 1.1], "range_without_RPBE": [1.0, 0.9, 0.7]}}, "backward": {"rev-vdW-DF2_zero_point_change_to_the_top_eV": -0.03, "rev-vdW-DF2_prefactor_over_the_top_at_300_°C_per_s": "7.5e+12", "log10_rate_constant_per_s": {"rev-vdW-DF2": [-2.2, 0.4, 2.3], "r²SCAN+rVV10": [-4.0, -1.0, 1.1], "optB88-vdW": [-1.8, 0.8, 2.6], "RPBE": [-2.3, 0.4, 2.3], "range": [2.2, 1.8, 1.5], "range_without_RPBE": [2.2, 1.8, 1.5]}}}, "in_rev-vdW-DF2": {"apart": {"CHCHO*": "C to 2 Ir; O to 1 Ir", "C2H2*": "C to 2 Ir (×2)", "O*": "O to 3 Ir"}, "along_the_path": {"before": {"eV_against_the_top_on_the_structures_mesh": -0.49, "parting_C3–O5_Å": 1.45, "bonded": "C to 2 Ir; C to 1 Ir; O to 2 Ir"}, "top": {"eV_against_the_top_on_the_structures_mesh": 0.0, "parting_C3–O5_Å": 2.04, "bonded": "C to 2 Ir; C to 1 Ir; O to 2 Ir"}, "after": {"eV_against_the_top_on_the_structures_mesh": -1.09, "parting_C3–O5_Å": 3.47, "bonded": "C to 2 Ir (×2); O to 3 Ir"}}, "at_the_top": {"bonds_to_the_slab_Å": {"C1–Ir(s)": [2.06, 2.12], "C3–Ir(s)": [1.98], "O5–Ir(s)": [1.98, 2.13]}, "own_bonds_Å": {"C1–H2": 1.1, "C1–C3": 1.43, "C3–H4": 1.1}, "bader_charge_e": -0.81, "bader_charges_e": {"C1": -0.22, "H2": 0.07, "C3": -0.05, "H4": 0.1, "O5": -0.72}, "work_function_eV": {"clean": 5.75, "with_it": 5.34}, "d_band_centre_of_the_bonded_atoms_when_clean_eV": -2.13, "largest_move_of_a_slab_atom_Å": 0.22, "wavenumbers_cm-1": "361i 219 267 310 395 492 545 616 762 838 970 1134 1140 3008 3031", "structure_Å": "C1 0.00 0.00 1.68; H2 0.02 -0.70 2.53; C3 -0.31 1.39 1.85; H4 -0.37 1.93 2.80; O5 -2.32 1.09 1.63; Ir(s) -1.49 -0.26 0.20; Ir(s) 1.30 -0.20 0.10; Ir(s) -0.06 2.26 0.08; Ir(s) -2.82 2.19 0.08"}}, "run_times": ["a search for a fragment's poses with the learned potential PET-MAD (101 atoms): 219 s on 16 vCPUs (AMD EPYC).", "a search for a step's saddles with the learned potential PET-MAD (101 atoms): 1,284 s on 16 vCPUs (AMD EPYC).", "rev-vdW-DF2 search for a saddle and its ends in our DFT code, with the learned potential PET-MAD choosing the steps (101 atoms): 1,080 s on 16 vCPUs (AMD EPYC).", "rev-vdW-DF2 relaxation of a slab in our DFT code (96 atoms): 58 s on 16 vCPUs (AMD EPYC).", "rev-vdW-DF2 single point on a slab in our DFT code, with a search for lower electronic states, 3 runs (96 to 101 atoms): 30 to 458 s each on 16 vCPUs (AMD EPYC).", "r²SCAN+rVV10 single point on a slab in our DFT code, with a search for lower electronic states, 2 runs (96 to 101 atoms): 206 to 288 s each on 16 vCPUs (AMD EPYC).", "optB88-vdW single point on a slab in our DFT code, with a search for lower electronic states, 2 runs (96 to 101 atoms): 52 to 95 s each on 16 vCPUs (AMD EPYC).", "RPBE single point on a slab in our DFT code, with a search for lower electronic states, 2 runs (96 to 101 atoms): 39 to 51 s each on 16 vCPUs (AMD EPYC).", "rev-vdW-DF2 force constants of an adsorbate by finite differences in our DFT code (101 atoms): 573 s on 16 vCPUs (AMD EPYC)."]}